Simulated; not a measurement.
{"formula": "Cu5O2(PO4)2", "space_group": "P-1", "property": "magnetic ground state among collinear orders", "method": {"name": "r²SCAN", "program": "dft", "known_error": "On insulators without a U in our tests, it told rightly whether a magnet has a net moment or is an antiferromagnet in 124 of 135, missed measured ordered moments by 0.4 μB on average, and gave an order to 9 of 22 that really have none."}, "notes": ["The moments are spins alone, and a site's is that within a sphere whose radius is about 0.4 of its atom's shortest bond.", "A label such as Cu1 counts that element's sites, in the structure's order."], "caution": "Some of these results are doubtful; see the notes after them.", "structure": {"cell": {"a": 5.242, "b": 5.263, "c": 7.628, "alpha": 82.73, "beta": 89.67, "gamma": 68.25}, "sites": [["Cu", "1a", 0, 0, 0], ["Cu", "2i", 0.1182, 0.7497, 0.6381], ["Cu", "2i", 0.2845, 0.3824, 0.0545], ["P", "2i", 0.4505, 0.844, 0.2893], ["O", "2i", 0.0475, 0.6829, 0.8848], ["O", "2i", 0.1889, 0.8989, 0.3988], ["O", "2i", 0.3032, 0.3765, 0.6112], ["O", "2i", 0.3782, 0.7524, 0.1128], ["O", "2i", 0.4929, 0.8901, 0.7599]], "relaxed_in": "r²SCAN", "starting_structure": "a measured one from the Crystallography Open Database"}, "values": {"magnetic_order": "antiferromagnetic", "kind_of_order_is_decided_in_this_method": true, "net_moment_μB_per_formula_unit": 0.0, "site_moments_μB": {"Cu1": [0.61, -0.61], "Cu2": [0.65, -0.65], "Cu3": [0.64, -0.64], "O1": [0.2, -0.2], "O3": [0.04, -0.04], "O4": [0.09, -0.09], "O5": [0.06, -0.06]}, "list_of_orders": [{"order": "the ground state's order (spins opposed in none of the Cu3–Cu3 pairs at 2.87 Å, all of the Cu2–Cu2 pairs at 3.01 Å, none of the Cu3–Cu3 pairs at 3.04 Å and all of the Cu1–Cu2 pairs at 3.16 Å)", "energy_meV_per_magnetic_atom": -23}, {"order": "spins opposed in none of the Cu3–Cu3 pairs at 2.87 Å, all of the Cu2–Cu2 pairs at 3.01 Å, all of the Cu3–Cu3 pairs at 3.04 Å and all of the Cu1–Cu2 pairs at 3.16 Å", "energy_meV_per_magnetic_atom": -22}, {"order": "spins opposed in none of the Cu3–Cu3 pairs at 2.87 Å, none of the Cu2–Cu2 pairs at 3.01 Å, none of the Cu3–Cu3 pairs at 3.04 Å and all of the Cu1–Cu2 pairs at 3.16 Å", "energy_meV_per_magnetic_atom": -21}, {"order": "spins opposed in all of the Cu3–Cu3 pairs at 2.87 Å, all of the Cu2–Cu2 pairs at 3.01 Å, all of the Cu3–Cu3 pairs at 3.04 Å and all of the Cu1–Cu2 pairs at 3.16 Å", "energy_meV_per_magnetic_atom": -18.9}, {"order": "parallel spins", "energy_meV_per_magnetic_atom": 0}]}, "ground_state": {"method": "r²SCAN", "program": "dft", "energy_above_hull_meV_per_atom": 6}, "notes_on_the_results": {"notes": ["By their coarse meshes of k-points, the list's energies can be several meV off.", "Spins are parallel out to 2.98 Å, and opposed in all of the Cu2–Cu2 pairs at 3.02 Å and in none of the Cu3–Cu3 pairs at 3.02 Å. The spins form alternating (001) layers, 2.1 to 2.7 Å apart.", "This is the lowest state found from 39 collinear starts. The list's distances and energies, per Cu, are from rougher runs with fewer k-points, on the structure relaxed from parallel spins. With the two compared states relaxed and with the full k-points, this state lies 25 meV per Cu below parallel spins. The list leaves out further states, from −18.4 up.", "Without a U, the gap in r²SCAN of a compound with moments on an open d shell can be several times too narrow."]}}